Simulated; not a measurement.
{"film": "amorphous In–Ga oxide (In:Ga = 1:1)", "defect": "an oxygen vacancy", "method": "Plane-wave PAW DFT in VASP 6.6.1, with the potentials In_d, Ga_d_GW, Zn, O and H, at 450 eV, in a periodic amorphous cell of about 72 metal atoms, made self-consistent at the one k-point (¼, ¼, ¼). Each run begins with a rough one in PBEsol, which in a charged cell gives a BRMIX warning, as it starts from neutral atoms. Every run is a single point at a structure that r²SCAN relaxed in our DFT code, in a cell that a learned potential had quenched. A defect's structure is a minimum from a search about one site. It needn't be the lowest there, nor its charge the stable one. The cell has one defect for about 100 O, and a uniform background cancels any charge. Its O are matched to the perfect film's by the least movement, which also names any vacant site, and a distance from the defect is from the nearest of that site and its H. The O K edge is the absorption of X-rays by one O's 1s electron, in the dipole approximation, as the mean of three polarisations. The cell is made self-consistent, without spin, with a whole 1s electron or half of one taken from that O and from the cell, in the meta-GGA r²SCAN or LAK. With that density held, the empty levels are found at four special k-points. A line's energy is its level, plus the cost in total energy of the whole hole in the same functional, plus one constant for each method, which puts crystalline ZnO's highest peak at 537.6 eV, the median of seven published spectra, which span 1.1 eV. Lines are Gaussians, 1 eV wide at half height, and there are no vibrations or excitations of a second electron. Everything is for 528 to 548 eV. The edge is where the cross-section first reaches 0.25 Mb, the mean energy is weighted by it, and a peak is a maximum that stands out by 3% of the highest. An initial-state shift is the depth of r²SCAN's 1s level with no hole, less the mean in the perfect cell. For that, the levels of the half of the atoms that lie furthest from the defect are aligned with the perfect cell's. The O is the hydroxyl's, or at a vacancy the one within 4 Å whose level the vacancy changes most, up or down. It's compared with the O at the same site of the perfect film. A film's spectrum would be the mean over all its O. In, Ga and Zn count as bonded to O within 2.65, 2.35 and 2.5 Å, and to H within 2.45, 2.2 and 2.25, and H to O within 1.3.", "film's_making": "The film is modelled by 8 cubic, periodic and stoichiometric cells of 180 atoms, with no surface and no hydrogen of their own. A learned potential cooled each from a melt, at 10 K/ps from 1,900 to 700 K, at no pressure. r²SCAN relaxed the cells to zero pressure, though a cube keeps a shear stress of about 1 GPa, and aged them: it put a vacancy (neutral, and +2) or a proton at each O, or a hydride beside each metal atom, relaxed, undid that and relaxed again, and kept any form that was over 0.04 eV lower with no O–O or metal–metal bond. A wider search can still find lower ones. A sputtered or ALD film isn't made so, and its structure may differ.", "known_errors": "At three sites in r²SCAN with a whole hole, a 3×3×3 mesh in place of the four k-points changed the cross-section by 1% on average, and moved the edge and peaks by at most 0.1 eV, though a faint peak can come or go. No larger cell was tried, and no second code has repeated a spectrum.", "lab_check": "Six measured peaks of crystalline β-Ga₂O₃, In₂O₃ and Mg(OH)₂ were compared with our nearest ones. On the scale that we had fixed beforehand, from the highest peaks of ZnO and MgO, r²SCAN's with a whole hole were 1.0 eV off on average, or 30% of the peaks' spacing, which misses our bar of 15%. That matched different peaks of MgO, so after seeing the spectra we set the scale here on ZnO alone. On it the miss is 0.5 eV (15%) with a whole hole in either functional, which is no fresh test. Half a hole does as well on the oxides, but gives no separate first peak in the hydroxide. The heights weren't checked, and we found no measured spectrum of a film like these or of a defect.", "series": "O K edges: oxygen vacancies in amorphous In–Ga oxide (In:Ga = 1:1)", "cell": {"name": "cell 6, site 79", "atoms_with_no_defect": "In36 Ga36 O108", "side_Å": 13.23, "film's_density_g/cm³": 6.02}, "charge": "0", "metals_about_the_vacant_site_in_the_perfect_film": "In3Ga", "atoms_within_4_Å_of_the_defect_or_described_below,_by_their_numbers_in_this_cell,_xyz_in_Å": "the vacant site: 0.00 0.00 0.00; In 15: 0.45 -0.79 -1.36; In 8: 1.51 0.95 0.83; O 117: 0.67 -0.35 2.23; Ga 62: -0.09 -1.89 1.48; In 29: -1.83 1.48 -0.64; O 116: -0.92 -2.43 -0.18; O 168: -2.60 0.26 0.88; O 119: -0.40 2.28 -1.98; O 129: 0.75 2.91 0.89; O 137: 2.53 1.73 -0.94; O 158: -0.80 -0.88 -3.02; O 95: 1.78 -2.50 -1.37; O 150: -1.64 -1.75 2.44; O 165: 1.93 -0.46 -3.12; In 35: -3.09 -1.91 0.88; O 163: 1.25 -3.13 1.74; In 28: 1.24 3.47 -1.21", "O": "atom 117", "is": "the most changed O within 4 Å", "neighbours_(and_how_many_O_each_metal_has)": "Ga at 1.88 Å (4 O), In at 2.08 Å (4 O), In at 2.13 Å (4 O)", "from_the_defect_Å": 2.35, "in_the_perfect_film": "Ga at 1.92 Å (5 O), In at 2.08 Å (5 O), In at 2.10 Å (5 O)", "moved_from_there_Å": 0.34, "initial-state_shift_in_r²SCAN_eV": 0.2, "of_which_the_change_from_the_perfect_film_eV": 0.33, "absorption_in_the_perfect_film": {"cross-section_in_Mb_at_every_0.5_eV_from_528_eV": {"r²SCAN, whole hole": "0.00 0.00 0.00 0.00 0.01 0.03 0.11 0.27 0.52 0.77 0.86 0.85 0.82 0.76 0.58 0.46 0.43 0.43 0.47 0.54 0.62 0.72 0.86 1.01 1.00 0.81 0.59 0.43 0.39 0.43 0.46 0.46 0.44 0.38 0.34 0.32 0.28 0.26 0.29 0.33 0.34", "r²SCAN, half a hole": "0.00 0.00 0.00 0.00 0.02 0.07 0.16 0.30 0.50 0.68 0.88 0.95 0.95 0.86 0.67 0.56 0.47 0.46 0.51 0.59 0.66 0.73 0.87 1.06 1.20 1.14 0.86 0.65 0.61 0.58 0.54 0.52 0.49 0.46 0.43 0.38 0.33 0.33 0.36 0.37 0.39", "LAK, whole hole": "0.00 0.00 0.00 0.00 0.01 0.04 0.13 0.31 0.57 0.80 0.85 0.83 0.78 0.69 0.55 0.44 0.40 0.41 0.45 0.53 0.62 0.72 0.83 0.93 0.91 0.77 0.58 0.43 0.40 0.43 0.45 0.46 0.43 0.37 0.33 0.31 0.28 0.27 0.30 0.32 0.34"}, "peaks_in_eV_(and_Mb)": {"r²SCAN, whole hole": "533.2 (0.86), 539.7 (1.03), 543.4 (0.46)", "r²SCAN, half a hole": "533.5 (0.95), 540.1 (1.21)", "LAK, whole hole": "533.0 (0.85), 539.7 (0.94), 543.4 (0.46)"}, "edge_eV": {"r²SCAN, whole hole": 531.45, "r²SCAN, half a hole": 531.35, "LAK, whole hole": 531.37}, "mean_energy_eV": {"r²SCAN, whole hole": 538.59, "r²SCAN, half a hole": 538.83, "LAK, whole hole": 538.55}}, "absorption_with_the_defect": {"cross-section_in_Mb_at_every_0.5_eV_from_528_eV": {"r²SCAN, whole hole": "0.00 0.00 0.00 0.00 0.00 0.03 0.13 0.36 0.59 0.79 0.95 0.89 0.74 0.67 0.61 0.54 0.46 0.46 0.53 0.59 0.65 0.72 0.76 0.74 0.69 0.61 0.54 0.48 0.44 0.43 0.42 0.40 0.34 0.31 0.31 0.30 0.31 0.31 0.31 0.33 0.34", "r²SCAN, half a hole": "0.00 0.00 0.00 0.00 0.02 0.10 0.24 0.41 0.55 0.70 0.91 1.07 0.98 0.79 0.67 0.57 0.53 0.57 0.61 0.67 0.75 0.82 0.87 0.89 0.84 0.77 0.69 0.61 0.58 0.55 0.52 0.44 0.38 0.36 0.36 0.37 0.37 0.35 0.35 0.36 0.39", "LAK, whole hole": "0.00 0.00 0.00 0.00 0.00 0.04 0.16 0.40 0.61 0.80 0.93 0.87 0.77 0.66 0.56 0.49 0.44 0.43 0.49 0.57 0.65 0.73 0.74 0.69 0.63 0.56 0.51 0.46 0.43 0.42 0.41 0.39 0.33 0.30 0.30 0.30 0.31 0.31 0.31 0.33 0.34"}, "peaks_in_eV_(and_Mb)": {"r²SCAN, whole hole": "533.1 (0.95), 539.0 (0.76)", "r²SCAN, half a hole": "533.5 (1.08), 539.4 (0.89)", "LAK, whole hole": "533.0 (0.93), 538.8 (0.74)"}, "edge_eV": {"r²SCAN, whole hole": 531.29, "r²SCAN, half a hole": 531.01, "LAK, whole hole": 531.2}, "mean_energy_eV": {"r²SCAN, whole hole": 538.37, "r²SCAN, half a hole": 538.48, "LAK, whole hole": 538.31}}, "change_from_the_perfect_film_eV": {"edge": {"r²SCAN, whole hole": -0.16, "r²SCAN, half a hole": -0.34, "LAK, whole hole": -0.17}, "mean energy": {"r²SCAN, whole hole": -0.21, "r²SCAN, half a hole": -0.36, "LAK, whole hole": -0.24}}, "run_times": ["r²SCAN ground state, with core levels and field gradients, in VASP, 2 runs (179 to 180 atoms): 454 to 664 s each on 16 vCPUs (AMD EPYC, Intel Xeon).", "r²SCAN single point with a core hole, and its absorption at that density, in VASP, 2 runs (179 to 180 atoms): 2,071 to 2,309 s each on 16 vCPUs (AMD EPYC).", "r²SCAN single point with half a core hole, and its absorption at that density, in VASP, 2 runs (179 to 180 atoms): 1,573 to 3,462 s each on 16 vCPUs (AMD EPYC).", "LAK single point with a core hole, and its absorption at that density, in VASP, 2 runs (179 to 180 atoms): 2,133 to 2,489 s each on 16 vCPUs (AMD EPYC).", "LAK ground state, with core levels and field gradients, in VASP, 2 runs (179 to 180 atoms): 1,095 to 1,495 s each on 16 vCPUs (AMD EPYC)."]}